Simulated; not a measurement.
{"formula": "Fe3O4", "space_group": "Fd-3m", "property": "relaxed structure and ground state", "method": {"name": "optB86b-vdW", "program": "VASP 6.6.1", "in_general": "The crystal is relaxed with density functional theory in VASP, a plane-wave PAW code, using optB86b-vdW, a nonlocal van der Waals functional, with spin. DFT starts from a learned potential's guess (PET-MAD or PET-OMat) where that lies near the starting structure, and from the starting structure too where the guess goes far. A few collinear magnetic orders are tried wherever a moment survives, and the relaxation keeps the starting symmetry unless such an order lowers it. All this is at 0 K, for perfectly ordered crystals, without zero-point energy, spin–orbit coupling or a Hubbard U. VASP gives the energies, forces and stresses, and our own optimiser moves the atoms and the cell, with the stress corrected for the finite cutoff.", "caveats": ["This functional's exchange is a GGA's, which makes a magnetic insulator's gap far too narrow, or closes it. In our test rev-vdW-DF2 gave NiCl₂ 1.0 eV, where HSE06 gave 4.2.", "The ground state's runs didn't search the filling of the open d or f shell, so a state of lower energy, perhaps with a gap, may have been missed."]}, "notes": ["This functional's exchange is a GGA's, which makes a magnetic insulator's gap far too narrow, or closes it. In our test rev-vdW-DF2 gave NiCl₂ 1.0 eV, where HSE06 gave 4.2."], "structure": {"origin_choice": 2, "cell": {"a": 8.322}, "sites": [["Fe", "8a", 0.125, 0.125, 0.125], ["Fe", "16d", 0.5, 0.5, 0.5], ["O", "32e", 0.2545, 0.2545, 0.2545]], "relaxed_in": "optB86b-vdW", "starting_structure": "a measured one from the Crystallography Open Database", "before_relaxation": {"space_group": "Fd-3m", "origin_choice": 2, "cell": {"a": 8.395}, "sites": [["Fe", "8a", 0.125, 0.125, 0.125], ["Fe", "16d", 0.5, 0.5, 0.5], ["O", "32e", 0.2546, 0.2546, 0.2546]]}}, "values": {"volume_Å3_per_atom": 10.29, "density_g_per_cm3": 5.34, "band_gap_eV": 0.0, "magnetic_order": "ferrimagnetic", "net_spin_moment_μB_per_formula_unit": 4.0, "largest_atomic_spin_moment_μB": 3.37}, "measured": ["Measured at 293 K: a = 8.395 Å (Gatta et al., Physics and Chemistry of Minerals, 2007; COD 9010939). The relaxed volume is 2.6% smaller. In the measured cell, the relaxed fractional coordinates put every atom within 0.01 Å of its measured place."], "notes_on_the_results": {"notes": ["Relaxed Fe₃O₄: space group Fd-3m, 14 atoms in the primitive cell, 10.29 Å³ per atom, 5.34 g/cm³", "Neighbours: Fe1 has 4 O at 1.87 Å [FeO₄ tetrahedron]. Fe2 has 6 O at 2.04 Å [FeO₆ octahedron]. O has 4 Fe (1 at 1.87 and 3 at 2.04 Å). The shortest Fe–Fe distance is 2.94 Å.", "Elemental Fe couldn't be calculated in optB86b-vdW, so there is no formation energy.", "Magnetism: ferrimagnetic, with a net moment of 4.00 μB per formula unit (μ₀M = 0.647 T). Spins are parallel out to 2.94 Å, and opposed in all of the Fe1–Fe2 pairs at 3.45 Å and in none of the Fe1–Fe1 pairs at 3.60 Å. The moments within atomic spheres, whose radii are about 0.4 of each atom's shortest bond and so grow with it, are Fe1 −3.14, Fe2 3.37, O 0.08 μB.", "This is the lowest state found from 19 collinear starts. On the structure relaxed from parallel spins, rougher runs with fewer k-points give the states these energies in meV per Fe, by the share of pairs that are opposed: this order (none of Fe2–Fe2 at 2.99 Å and all of Fe1–Fe2 at 3.50 Å), −413; half of Fe2–Fe2 at 2.99 Å and 3/4 of Fe1–Fe2 at 3.50 Å, −298; half of Fe2–Fe2 at 2.99 Å and half of Fe1–Fe2 at 3.50 Å, −225; parallel, 0. With each relaxed and with the full k-points, this state lies 446 meV per Fe below parallel spins. The list leaves out further states, from −223 up.", "Band gap (optB86b-vdW): none, so it is a metal. The density of states at the Fermi level, averaged over about 0.1 eV, is 0.43 per eV per atom. Its spin polarisation is 100%, in favour of the minority spin. It is a half-metal: the majority spin has a gap of 0.63 eV, with the Fermi level 0.23 eV above the gap's lower edge."]}, "run_times": {"this_calculation": ["VASP, optB86b-vdW single point, 23 runs (14 atoms): from 50 s (5×5×5 k-mesh, light settings) to 4.6 min (5×5×5 k-mesh, spin-polarised, light settings) on 16 vCPUs, summing to 49 min.", "VASP, optB86b-vdW single point, 2 runs (28 atoms, spin-polarised, light settings): 3.0 min (64 k-points) and 5.9 min (54 k-points) on 32 vCPUs.", "The learned potential PET-OMat, finite-difference Hessian to precondition DFT's relaxation, 2 runs (14 atoms): 9 to 13 s each on 4 vCPUs (AMD EPYC).", "VASP, optB86b-vdW relaxation, 2 runs (14 atoms, 5×5×5 k-mesh, spin-polarised): 7.8 min (5 steps) and 8.9 min (4 steps) on 16 vCPUs.", "VASP, optB86b-vdW single point with band energies (14 atoms, 7×7×7 k-mesh, bands at 49 k-points, spin-polarised): 4.3 min on 16 vCPUs (AMD EPYC).", "Together these used 23 vCPU-hours."]}}